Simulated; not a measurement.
{"formula": "Li2Co(CO3)2", "space_group": "P2_1/c", "property": "effective masses", "method": {"name": "r²SCAN+U without spin–orbit coupling or phonons, as the bare bands' conductivity masses, averaged over each edge's carriers at 300 K", "program": "The DFT code and BoltzTraP2 26.3.1"}, "notes": ["A carrier's mass is the harmonic mean over directions.", "The distance to the next band is the least at one k-point, among the states within 0.1 eV of the edge.", "The moments are held in their order, which a real crystal may have lost at 300 K. Another order, even of nearly the same energy, can halve or double a heavy mass.", "Values are capped at 50 mₑ. A heavier mass is only rough, and the interpolation's noise can make it far too light.", "These masses can depend strongly on the U, and with the same U two codes differed by a quarter in one of our tests. Real carriers in such a crystal may hop as small polarons, which are left out.", "Coordinates of k are in the reciprocal axes of the conventional cell.", "The remaining notes are on the crystal's structure and ground state.", "In our tests on oxides, the gap in r²SCAN with a U missed measured ones by 0.5 eV on average, and was about as often too wide as too narrow.", "r²SCAN+U can choose the wrong magnetic order, or give one to a crystal that really has none."], "caution": "Some of these results are doubtful; see the notes after them.", "values": {"electron_mass_mₑ": "over 50", "electron_masses_by_direction_mₑ": {"at 2° from a": "over 50", "at 2° from the normal to the ab plane": "over 50", "along b": "over 50"}, "electron_density_of_states_mass_mₑ": 25, "effective_density_of_conduction_states_at_300_K_per_cm3": 3.2e+21, "conduction_bottom_at": "zone-boundary point k = (0, 0, 0.5)", "distance_to_the_next_conduction_band_of_its_spin_eV": 0.97, "hole_mass_mₑ": 27, "hole_masses_by_direction_mₑ": {"along a": 10, "along b": "over 50", "normal to the ab plane": "over 50"}, "hole_density_of_states_mass_mₑ": 15, "effective_density_of_valence_states_at_300_K_per_cm3": 1.4e+21, "valence_top_at": "zone-boundary point k = (0, 0.5, 0)", "distance_to_the_next_valence_band_of_its_spin_eV": 0.1}, "structure": {"cell": {"a": 5.146, "b": 7.249, "c": 8.019, "beta": 111}, "sites": [["Li", "4e", 0.4472, 0.1546, 0.8556], ["Co", "2a", 0, 0, 0], ["C", "4e", 0.1202, 0.6982, 0.2781], ["O", "4e", 0.1261, 0.2015, 0.218], ["O", "4e", 0.201, 0.7002, 0.6765], ["O", "4e", 0.2947, 0.5836, 0.3855]], "relaxed_in": "r²SCAN+U (U = 2.3 eV on Co)", "starting_structure": "a calculated one from the Materials Project"}, "ground_state": {"method": "r²SCAN+U", "program": "dft", "energy_above_hull_meV_per_atom": 54, "magnetic_order": "antiferromagnetic"}, "notes_on_the_results": {"notes": ["Electrons, whose edge lies at the zone-boundary point k = (0, 0, 0.5): 69 mₑ at 2° from a, 470 at 2° from the normal to the ab plane and 490 along b, with a harmonic mean of 160. Their density-of-states mass, with all bands and valleys, is 25.3 mₑ. At the edge's own wavevector, the next band of its spin lies 1.04 eV higher. Among the states within 0.1 eV of the edge, that vertical distance falls to about 0.97 eV.", "Holes, whose edge lies at the zone-boundary point k = (0, 0.5, 0): 10.4 mₑ along a, 110 along b and 150 normal to the ab plane, with a harmonic mean of 26.7. Their density-of-states mass, with all bands and valleys, is 14.5 mₑ. At the edge's own wavevector, the next band of its spin lies 0.21 eV lower. Among the states within 0.1 eV of the edge, that vertical distance falls to about 0.10 eV.", "HSE06 puts the valence top at zone-boundary point k = (0, 0.5, 0.5), so the holes' masses may differ from these.", "The remaining notes are on the crystal's structure and ground state.", "The crystal's relaxation moved far from the starting structure.", "Another structure of this formula, one from the Materials Project in space group Fdd2, lies 12 meV per atom below the crystal."], "on_the_method": {"known_error": "We have no test on magnets or on bands as narrow as its electrons' and holes', whose masses depend strongly on the functional and the U, and whose real carriers often hop as small polarons."}}, "run_times": {"this_property": ["r²SCAN+U single point with band energies, 4 runs (22 atoms, 144 k-points, spin-polarised): from 27 s (bands at 101 k-points) to 1.7 min (bands at 320 k-points) on 16 vCPUs, summing to 3.4 min.", "BoltzTraP2, band interpolation and Boltzmann transport (22 atoms, 8 bands, 101 irreducible k-points): 4 s on 4 vCPUs (AMD EPYC).", "Together these used 55 vCPU-minutes."]}}